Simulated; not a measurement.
{"formula": "TiN", "space_group": "Fm-3m", "property": "the elastic constants, and the bulk, shear and Young's moduli", "method": {"name": "small strains, starting from the crystal as relaxed in LDA", "program": "our DFT code", "run_in": "LDA", "as_run": ["Our DFT code strained the relaxed crystal, in LDA."], "in_general": "The cell is strained slightly along each independent direction, its atoms are relaxed, and the elastic constants are read from the stresses, in the ground state's own method and magnetic order. The moduli are Hill's means for a dense polycrystal at 0 K. They say how a perfect crystal gives at first, and nothing of when it yields or breaks. Our DFT code, VASP or ABINIT gives the forces and stresses, and our own scripts fit the constants to them. Outside our DFT code they also relax the atoms, and they correct VASP's stress for its cutoff."}, "notes": ["Our DFT code strained the relaxed crystal, in LDA."], "structure": {"cell": {"a": 4.172}, "sites": [["Ti", "4a", 0, 0, 0], ["N", "4b", 0.5, 0.5, 0.5]], "relaxed_in": "LDA", "starting_structure": "a measured one from the Crystallography Open Database"}, "values": {"bulk_modulus_in_GPa": 322, "shear_modulus_in_GPa": 214, "Young's_modulus_in_GPa": 525}, "notes_on_the_results": {"notes": ["Elastic constants in GPa (atoms relaxed under strains of about 2%): C₁₁ = 696, C₁₂ = 135, C₄₄ = 178.", "A polycrystal, by Hill's mean: bulk modulus 322 GPa, shear modulus 214 GPa, Young's modulus 525 GPa, Poisson's ratio 0.23."]}, "run_times": {"this_calculation": ["Our DFT code, LDA relaxation in a fixed cell for the elastic constants, 2 runs (2 atoms, 28×28×28 k-mesh, 1 step): 3 to 4 s each on 16 vCPUs (Intel Xeon)."]}}